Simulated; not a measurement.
{"formula": "Mg2(BO3)F", "space_group": "Pnma", "property": "point defect", "of": {"defect": "O vacancy", "site": ["O", "4c", 0.0285, 0.25, 0.8571]}, "method": {"name": "HSE06 supercell at one k-point, with the atoms held where r²SCAN left them after a search in PBEsol, and corrected for its size", "program": "VASP 6.6.1, with our DFT code for the band gap and the permittivities, and pydefect 0.10.1 for the correction", "known_error": "Seven anion vacancies' levels were 0.5 eV from measured ones on average."}, "notes": ["The remaining notes are on the crystal's structure and ground state.", "The gap in r²SCAN is typically 20 to 30% too narrow, by our tests."], "caution": "Some of these results are doubtful; see the notes after them.", "values": {"host_band_gap_eV": 6.54, "stable_charges": [2, 1, 0, -2], "further_charges_may_be_stable": true, "transition_levels": [{"charges": "+2/+1", "above_valence_band_eV": 2.87, "below_conduction_band_eV": 3.67}, {"charges": "+1/0", "above_valence_band_eV": 3.32, "below_conduction_band_eV": 3.22}, {"charges": "0/-2", "above_valence_band_eV": 6.23, "below_conduction_band_eV": 0.31}]}, "structure": {"cell": {"a": 9.328, "b": 3.091, "c": 9.41}, "sites": [["Mg", "4c", 0.1017, 0.25, 0.1813], ["Mg", "4c", 0.1345, 0.25, 0.57], ["B", "4c", 0.173, 0.25, 0.87], ["O", "4c", 0.0285, 0.25, 0.8571], ["O", "4c", 0.2387, 0.25, 0.0025], ["O", "4c", 0.2569, 0.25, 0.7483], ["F", "4c", 0.0081, 0.25, 0.39]], "relaxed_in": "r²SCAN", "starting_structure": "a measured one from the Crystallography Open Database"}, "ground_state": {"method": "r²SCAN", "program": "our DFT code", "energy_above_hull_meV_per_atom": 4, "magnetic_order": "none"}, "notes_on_the_results": {"notes": ["Charges from +2 to −2 were calculated, in a supercell of 112 atoms whose images lie 11.2 Å apart. There, at one mean-value k-point, away from Γ, VASP relaxed eleven defect structures with PBEsol, and then, with r²SCAN, the best at each charge that the defect held. A relaxation stops, often at its first step in the second functional, once it is predicted to gain under 4 meV more in the first or 8 meV in the second, and that gain is counted. One that runs out of steps may have up to 50 meV left. The size correction (after Kumagai and Oba) uses a static permittivity of 5.9 to 9.1 by axis. Of three sites it is on the one that is lowest at a charge of +2, by 0.05 and 0.47 eV in PBEsol. Its other charges were started only there, and on another site its levels may differ.", "VASP then ran HSE06 on five of the defect's structures and on the perfect cell, with the atoms held. Those are the states that were stable in r²SCAN or might become so, and the hybrid hasn't tested any other charge. The valence-band top is the perfect cell's highest level, moved by r²SCAN's step from its k-point to the true top, and the gap of 6.5 eV is HSE06's by our DFT code.", "As the Fermi level rises through the gap, the defect's charge goes from +2 to +1, then 0, then −2. (+2/+1) lies 2.87 eV above the valence-band top and 3.67 eV below the conduction-band bottom. (+1/0) lies 3.32 eV above the valence-band top and 3.22 eV below the conduction-band bottom. (0/−2) lies 6.23 eV above the valence-band top and 0.31 eV below the conduction-band bottom. It takes more than one electron at once, but there the charge −1 lies 0.02 eV higher, so near that a negative U isn't shown.", "Counting from the valence-band top, the study from r²SCAN's energies, in the same gap, has (+2/+1) at 2.79 eV; (+1/0) at 3.40 eV; (0/−1) at 6.25 eV; (−1/−2) at 6.30 eV.", "At a charge of +2, its nearest B (at first 1.35 Å away) moves about 0.6 Å outwards. At a charge of +1, with one unpaired electron and 53% of the atoms' spin on one B, its nearest B (at first 1.35 Å away) moves about 0.05 Å outwards. At a charge of 0, its nearest B (at first 1.35 Å away) moves about 0.2 Å inwards. At a charge of −2, its nearest B (at first 1.35 Å away) moves about 0.15 Å outwards.", "The study in r²SCAN has these doubts, which the hybrid hasn't tested. With the Fermi level at the valence-band top, F on O's site and a distant vacancy of F together cost 0.6 eV less, so there this vacancy may turn into such a pair.", "In the study in r²SCAN, the last electron at a charge of −2 is bound hardly more deeply, if at all, than one that traps itself in the perfect crystal, which gains perhaps 0.83 eV with its self-interaction avoided. So it may belong or pass to the host, and that charge may not be stable. HSE06 often makes so wide a gap too narrow, by a few tenths of an eV or, in the widest, by over 2 eV, so levels may lie further from one edge or both than is given, and one just inside the true gap may be missed."]}, "run_times": {"this_property": ["Our DFT code, r²SCAN single point (28 atoms, 32 k-points): 9 s on 4 vCPUs (AMD EPYC).", "Our DFT code, HSE06 single point with band energies (28 atoms, 24 k-points, bands at 2 k-points): 66 s on 16 vCPUs (AMD EPYC).", "Our DFT code, r²SCAN single point with band energies (28 atoms, 108 k-points, bands at 4 k-points): 21 s on 4 vCPUs (AMD EPYC).", "Our DFT code, r²SCAN DFPT Γ-point phonons, permittivity and Born charges with their ground state (28 atoms, 32 k-points, further k-points of its own for the field's response): 67 s on 16 vCPUs (AMD EPYC).", "pydefect, finite-size charge corrections, 18 runs: 2 to 5 s each on 4 vCPUs (AMD EPYC), summing to 50 s.", "Its runs, timed or not, include those on the perfect crystal, and the semilocal search for the defect's structures."]}}